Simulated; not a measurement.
{"fragment": "CH3C(CH3)NCCHN", "formula": "C5H7N2", "face": "CoAl(110)", "about": "Part of a network of reactions for the thermal atomic layer deposition of CoAl on itself. The slab was cut from the crystal at rev-vdW-DF2's lattice (a = 2.839 Å), and is 6.2 Å thick, with its lowest 50% of atoms held and Al and Co outermost. It's the face that NiAl and RhAl have lowest in rev-vdW-DF2, and its surface energy is 5% above that of CoAl's own lowest, (210), at the middle of the film's range of chemical potentials. In rev-vdW-DF2's tests of this slab with Cl, CO and an adatom, a finer k-mesh than the energies' moved an energy of adsorption by up to 0.02 eV (0.8%), a wider cell (where the site was the same) by 0.006 eV (0.3%), and more held layers by 0.04 eV (1.9%), where the percentages are of those energies' mean size. The clean slab has no moment in rev-vdW-DF2, but r²SCAN+rVV10 has a magnetic state that is 41 meV an atom lower, which isn't used.", "method": "Plane-wave PAW DFT. rev-vdW-DF2 made the structures and vibrations, from starts that learned potentials proposed, and r²SCAN+rVV10, optB88-vdW and RPBE are single points on those structures. optB88-vdW is close kin to rev-vdW-DF2, so their agreement shows little, and RPBE has no dispersion, so it binds large fragments too weakly. A star marks what is adsorbed. Each fragment is alone in its cell on a clean face, where a film that grows is crowded and rough. Energies are electronic, with no zero-point energy unless they say so. The slab is Al32Co32, with its lowest 32 atoms held, in a cell of 0.91 nm² by 25 Å, with a dipole correction. Its k-mesh is 2×2 shifted for structures and 3×3 shifted for energies, which are extrapolated from a Gaussian smearing of 0.2 eV. Each energy had a search for lower electronic states. rev-vdW-DF2's also tested for a magnet, and the other methods have spin only where it found one. Free molecules and solids were relaxed in rev-vdW-DF2 too, in cells and meshes of their own, and each method has one cutoff for them and the slab. Atoms count as bonded within 1.22 times the sum of their covalent radii plus 0.1 Å, and hollows of different stacking aren't told apart. Wavenumbers are with the slab held still, so by the reduced mass the stretch of a bond to one of its atoms is too low, by up to about half where that atom is much the lighter.", "search": "The learned potential PET-MAD relaxed 112 starts, which were made by docking it at random sites. It then tried 96 changes to the lowest. Another learned potential relaxed 144 more starts. DFT relaxed 5 of the proposed structures.", "known_errors": ["Against 9 binding energies of H, O and small molecules on Ru, Rh and Ir, derived from measurements, the mean absolute error was 0.33 eV (29% of the mean size) in rev-vdW-DF2, 0.49 (43%) in r²SCAN+rVV10, 0.33 (29%) in optB88-vdW and 0.29 (25%) in RPBE. In rev-vdW-DF2, all of them were too strong. RPBE's error is mostly that of NH₃ and two alkanes, which it binds too weakly or not at all. In rev-vdW-DF2, 7 differences between them of over 0.2 eV (0.61 on average) were 25% off, and 100% had the right sign. So rev-vdW-DF2 missed our pass mark (0.2 eV and 25%, with differences under 50% off and 85% right in sign). Trends between faces are barely tested. No measured case had a halogen, a precursor or a large ligand, or was on Mo or a compound.", "A random 75 early fragments were searched again, about three times as hard and from another seed. In rev-vdW-DF2 that found a state over 0.1 eV lower (3% of a mean formation energy) in 6 of them, by at most 0.8 eV. The larger ones among them had had about 50 to 65 starts on PET-MAD, where later ones have 112."], "first_starts_that_became_something_else_on_PET-MAD": {"cyclo[C(CH3)2NCCHN]*": 3, "CH3C(CH3)NCCN* + H*": 1}, "formation_energy_eV": {"reaction": "5 CH4(g) + 2 NH3(g) → CH3C(CH3)NCCHN* + 9.5 H2(g)", "rev-vdW-DF2": 4.56, "r²SCAN+rVV10": 5.18, "optB88-vdW": 4.48, "RPBE": 6.86, "range": "2.38 eV, 45% of their mean size (0.70 eV without RPBE)", "signs": "agree"}, "in_rev-vdW-DF2": {"bonded": "N to 1 Co; C to 1 Al and 1 Co; C to 1 Co; N to 1 Al and 2 Co", "bonds_to_the_slab_Å": {"N10–Co(s)": [1.94], "C11–Al(s)": [2.01], "C11–Co(s)": [2.1], "C12–Co(s)": [2.0], "N14–Al(s)": [1.88], "N14–Co(s)": [1.93, 2.02]}, "own_bonds_Å": {"C1–C5": 1.49, "C5–C6": 1.5, "C5–N10": 1.3, "N10–C11": 1.41, "C11–C12": 1.44, "C12–N14": 1.38}, "bader_charge_e": -1.79, "bader_charges_e": {"C1": 0.01, "C5": 0.61, "C6": 0.02, "N10": -1.21, "C11": -0.32, "C12": 0.33, "N14": -1.4}, "work_function_eV": {"clean": 5.0, "with_it": 3.78}, "d_band_centre_of_the_bonded_atoms_when_clean_eV": -0.72, "moment_of_the_cell_μB": 0.66, "largest_move_of_a_slab_atom_Å": 0.23, "wavenumbers_cm-1": "35 81 88 121 136 196 242 264 353 384 432 441 451 490 536 569 740 808 835 908 948 980 1047 1087 1163 1202 1242 1294 1345 1353 1404 1418 1422 1431 1581 2890 2930 2940 2972 2979 3016 3043", "poses_and_their_eV_above_it_on_the_structures_mesh": [["N to 1 Co; C to 1 Al and 1 Co; C to 1 Co; N to 1 Al and 2 Co", 0.0], ["N to 1 Al; C to 1 Al and 2 Co; C to 1 Co; N to 2 Al and 1 Co", 0.19], ["N to 1 Al; C to 2 Al and 1 Co; C to 1 Co; N to 1 Al and 2 Co", 0.43], ["C to 1 Co (×2); N to 1 Al and 1 Co; C to 2 Al and 1 Co; N to 1 Al and 2 Co", 0.51]], "structure_Å": "C1 0.00 0.00 3.23; H2 0.15 0.75 2.43; H3 0.01 0.50 4.21; H4 0.86 -0.69 3.19; C5 -1.28 -0.74 3.02; C6 -2.10 -1.11 4.22; H7 -1.59 -1.87 4.83; H8 -3.09 -1.49 3.94; H9 -2.23 -0.22 4.86; N10 -1.66 -1.04 1.81; C11 -2.83 -1.72 1.43; C12 -3.12 -3.09 1.78; H13 -2.54 -3.66 2.53; N14 -4.14 -3.69 1.08; Co(s) -1.12 -0.75 -0.03; Al(s) -3.77 -0.62 0.03; Co(s) -2.68 -3.08 -0.17; Al(s) -5.42 -2.86 -0.01; Co(s) -4.29 -5.23 -0.06"}, "notes_on_the_results": {"doubts": ["It has a moment, but r²SCAN+rVV10 would make the whole slab a magnet. So that method ran without spin, and its energy includes rev-vdW-DF2's change with spin, of -0.00 eV."]}, "run_times": ["a search for a fragment's poses with the learned potential PET-MAD (78 atoms): 589 s on 16 vCPUs (AMD EPYC).", "relaxations with a learned potential, and not DFT (78 atoms): 31 s on one shared H100.", "rev-vdW-DF2 relaxation of a slab, 6 runs (64 to 78 atoms): 17 to 787 s each on 16 vCPUs (AMD EPYC, Intel Xeon).", "rev-vdW-DF2 single point on a slab, with a search for lower electronic states, 4 runs (64 to 78 atoms): 11 to 522 s each on 16 vCPUs (AMD EPYC).", "r²SCAN+rVV10 single point on a slab, with a search for lower electronic states, 2 runs (64 to 78 atoms): 66 to 121 s each on 16 vCPUs (AMD EPYC).", "optB88-vdW single point on a slab, with a search for lower electronic states, 2 runs (64 to 78 atoms): 23 to 1,122 s each on 16 vCPUs (AMD EPYC, Intel Xeon).", "RPBE single point on a slab, with a search for lower electronic states, 2 runs (64 to 78 atoms): 18 to 838 s each on 16 vCPUs (AMD EPYC, Intel Xeon).", "rev-vdW-DF2 force constants of an adsorbate by finite differences in the DFT code, 3 runs (78 atoms): 893 to 1,040 s each on 16 vCPUs (Intel Xeon)."]}